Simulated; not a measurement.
{"formula": "LiCoSe2", "space_group": "P-3m1", "property": "relaxed structure and formation energy", "method": {"name": "r²SCAN", "program": "dft", "known_error": "On compounds other than oxides and halides in our tests, it missed measured formation enthalpies by 0.06 eV per atom and volumes by 1.6% on average. Its competing phases and elements may have used any of our builds. Put on one zero, their energies agreed within 0.13 meV per atom in nine of ten, but about one magnetic run in fifty ended in another state."}, "notes": ["A learned potential took the relaxation's first steps, and DFT finished it. No distortion of lower symmetry was looked for, except any that an order of spins or orbitals brings, so the crystal may be unstable against one.", "The hull is built from a list of measured and predicted phases of these elements, in the same method. Most of those were relaxed by a learned potential and then loosely by DFT, which in a few left the potential's cell as it was.", "In our tests the cohesive energies of 22 transition metals missed by 0.4 eV per atom on average, and a compound carries its elements' errors in proportion.", "Our list of phases has no other structure of this formula, so none was compared."], "caution": "Some of these results are doubtful; see the notes after them.", "structure": {"cell": {"a": 3.578, "c": 5.986}, "sites": [["Li", "1a", 0, 0, 0], ["Co", "1b", 0, 0, 0.5], ["Se", "2d", "1/3", "2/3", 0.2932]], "relaxed_in": "r²SCAN", "before_relaxation": {"source": "a calculated one, made by putting other elements into a structure from the Materials Project or the Crystallography Open Database and relaxing it with the learned potential PET-OMat", "space_group": "P-3m1", "cell": {"a": 3.623, "c": 5.837}, "sites": [["Li", "1a", 0, 0, 0], ["Co", "1b", 0, 0, 0.5], ["Se", "2d", "1/3", "2/3", 0.2936]]}}, "values": {"formation_energy_eV_per_atom": -0.731, "energy_above_hull_meV_per_atom": 17, "cohesive_energy_eV_per_atom": 3.57, "band_gap_eV": 0.56, "gap_is_direct": false, "least_direct_gap_eV": 0.98, "density_g_per_cm3": 5.6, "volume_Å3_per_atom": 16.6, "magnetic_order": "none", "dimensions_of_bonding": 3, "is_polar": false, "nearest_neighbours_Å": {"Co–Se": 2.41, "Li–Se": 2.71}, "neighbours": {"Li": "6 Se at 2.71 Å [LiSe₆ octahedron, angles 83 to 97°]", "Co": "6 Se at 2.41 Å [CoSe₆ octahedron, angles 84 to 96°]", "Se": "3 Co at 2.41 Å and 3 Li at 2.71 Å"}, "shortest_distances_of_other_pairs_Å": {"Li–Co": 2.99, "Li–Li": 3.58, "Co–Co": 3.58}, "lowest_mixture_of_other_formulas": [{"formula": "Co3Se4", "space_group": "Fd-3m", "share_of_atoms": 0.438, "formation_energy_eV_per_atom": -0.339, "structure_is_from": "the Materials Project"}, {"formula": "Li2Se", "space_group": "Fm-3m", "share_of_atoms": 0.375, "formation_energy_eV_per_atom": -1.429, "structure_is_from": "the Materials Project"}, {"formula": "CoSe2", "space_group": "Pnnm", "share_of_atoms": 0.188, "formation_energy_eV_per_atom": -0.335, "structure_is_from": "the Materials Project"}], "energy_above_that_mixture_meV_per_atom": 17}, "notes_on_the_results": {"notes": ["With a gap as narrow as this crystal's, r²SCAN can put the wrong valley lowest, as it does in Ge.", "Through its 6 Se, Li shares faces with 2 Co, edges with 6 Li, and corners with 12 Co. Through its 6 Se, Co shares faces with 2 Li, edges with 6 Co, and corners with 12 Li.", "The formation energy is relative to bcc Li, ferromagnetic fcc Co (lower in r²SCAN than its usual form) and trigonal Se.", "The relaxed crystal is itself among the listed phases, one built by analogy with a form of LiCoS₂.", "No lower state came from starting with parallel or opposed spins.", "The band gap is indirect, from a point near k = (0.09, 0.09, 0) to a point near k = (0.28, 0.28, 0). The least direct gap lies at a point near k = (0.22, 0, 0.22). Here k is in the reciprocal axes of the conventional cell.", "At its size, the gap in r²SCAN is typically 20 to 40% too narrow, by our tests, and can be under half the real one."]}, "run_times": {"relaxation_and_ground_state": ["r²SCAN single point, 8 runs: from 6 s (4 atoms, 240 k-points, light settings) to 14 s (4 atoms, 576 k-points, spin-polarised, light settings) on 4 vCPUs (Intel Xeon), summing to 81 s.", "r²SCAN single point, 2 runs (8 atoms, 288 k-points, spin-polarised, light settings): 16 to 18 s each on 16 vCPUs (Intel Xeon).", "r²SCAN relaxation (4 atoms, 320 k-points, 6 steps): 12 s on 4 vCPUs (Intel Xeon).", "r²SCAN single point with band energies, 3 runs (4 atoms, 450 k-points): from 8 s (bands at 42 k-points) to 14 s (bands at 239 k-points) on 4 vCPUs (Intel Xeon), summing to 34 s.", "Together these used 18 vCPU-minutes."]}}